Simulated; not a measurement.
{"conductor": "CuAl2 (θ phase)", "space_group": "I4/mcm (140)", "shape": "a free-standing (100) film with both faces ending in Al that, as cut, lies 1.09 Å above the next layer, of Al", "atoms_in_the_bare_cut's_repeat": "Al40Cu18", "nominal_thickness_nm_at_r²SCAN's_lattice": 2.9, "series": ["The (100) films of CuAl2 (θ phase) with both faces ending in Al that, as cut, lies 1.09 Å above the next layer, of Al", "Conductors' bare films of about 3 nm in thickness"], "about": "The ballistic conductance counts the channels that are open along the current, with the atoms at rest. It's the most that this perfect periodic structure could pass, with ideal contacts, and isn't a resistivity: a real line conducts far less once it's longer than a mean free path, and roughness can scatter its surface's states most.", "method": "Plane-wave PAW DFT in VASP, in r²SCAN, PBEsol and RPBE, at 450 eV, with the datasets Al and Cu, about 15 Å of vacuum and no dipole correction. The structure is r²SCAN's, and in PBEsol and RPBE it's scaled evenly to that method's own bulk volume, without being relaxed again. The self-consistent run, which gives the work function, has a Gaussian smearing of 0.06 eV, and k-points that span 60 Å or more. In its fixed potential we took the bands and their slopes at 80 k-points in r²SCAN. Our own script then continued each level linearly across its cell of that mesh, found the chemical potential at 300 K, and averaged the number of open channels over the electrons' energies. The bulk's values are calculated likewise, along the same direction. The nominal thickness is that of a layer that holds the conductor's atoms at the bulk's mean volume for an atom. The excess energy is at 0 K, over as much of the bulk crystal as its atoms make, with the rest as Al metal. That is a lower bound, as the conductor may form a richer compound before it can stand beside that element. 1 fΩ m² is 10⁻¹⁵ Ω m², and one quantum is 77.5 µS.", "structure_found_by": "It's a flat cut through the crystal. It keeps r²SCAN's bulk lattice along its plane, in the shortest repeat. PBEsol relaxed all its atoms, both as cut and from a shaken start with no symmetry. The shaken one ended no lower, to within 15 meV, so r²SCAN then relaxed the other. Longer repeats and other packings weren't searched, so it needn't be the lowest form, and a real film might reconstruct or break up. r²SCAN's relaxation has 0.1 eV of smearing, and k-points that span 40 Å or more. With those it also tried a start with parallel moments and one with mixed signs. No moment of 0.1 μB stayed that lowers the cell by 3 meV, so the final runs start with no spin.", "tests": "Our sums gave free electrons' exact conductance within 1% in one, two and three dimensions, but they can miscount at a node or a small gap, usually upwards, unless the mesh there is very fine. Several metals' bulk conductances are within about 1% of those that a second code, our DFT code, gave by another method, and CoSi's and CuAl2's within 3%. A finer mesh moved most tested bulks' by at most about 1%. In seven films, of Cu, Ru, Mo, NiAl, MoP, CoSi and NbAs, a cutoff of 600 eV, 5 Å more vacuum, denser k-points or a finer mesh for the bands moved r²SCAN's conductance by at most 1.1%, its excess energy by 0.4% and its work function by 0.03 eV (0.7%). ", "lab_check": "The conductance hasn't been checked against measurements. The work functions missed our check, on 24 clean faces of ten elements, in films of 1.5 nm or more, against Derry, Kern and Worth's recommended values (as arXiv:1902.07811 quotes them). On average r²SCAN's were 0.28 eV (5.9%) off, PBEsol's 0.20 eV (4.2%) and RPBE's 0.41 eV (8.7%), mostly too low, where our mark was 5%. Their changes between faces were 38 to 43% off, against a mark of 35%, though about 89% had the right sign.", "results": {"r²SCAN": {"ballistic_conductance_along": {"[001]": {"in_quanta_of_2e2_over_h_per_nm_of_width": 32.2, "per_area_of_the_cross_section_per_fOhm_m2": 0.861, "the_bulk's_per_fOhm_m2": 1.11, "over_the_bulk's": 0.772, "quanta_with_the_chemical_potential_shifted_by_eV": {"-0.2": 32.8, "-0.1": 32.5, "+0.1": 31.6, "+0.2": 32.3}, "conductivity_over_the_bulk's_if_all_states_had_one_lifetime": 0.629}, "[010]": {"in_quanta_of_2e2_over_h_per_nm_of_width": 27.6, "per_area_of_the_cross_section_per_fOhm_m2": 0.737, "the_bulk's_per_fOhm_m2": 0.928, "over_the_bulk's": 0.794, "quanta_with_the_chemical_potential_shifted_by_eV": {"-0.2": 26.8, "-0.1": 27.1, "+0.1": 26.9, "+0.2": 27.6}, "conductivity_over_the_bulk's_if_all_states_had_one_lifetime": 0.654}}, "density_of_states_at_the_chemical_potential_per_eV_and_atom_of_the_conductor": 0.349, "the_bulk's_density_of_states": 0.309, "work_function_eV": 4.53, "excess_energy_eV_per_atom": 0.079, "excess_energy_per_nominal_surface_J_m2": 1.28}, "PBEsol": {"lengths_scaled_by": 1.0025, "ballistic_conductance_along": {"[001]": {"in_quanta_of_2e2_over_h_per_nm_of_width": 34.1, "per_area_of_the_cross_section_per_fOhm_m2": 0.91, "the_bulk's_per_fOhm_m2": 1.14, "over_the_bulk's": 0.796, "quanta_with_the_chemical_potential_shifted_by_eV": {"-0.2": 34.2, "-0.1": 35.2, "+0.1": 33.4, "+0.2": 33.2}, "conductivity_over_the_bulk's_if_all_states_had_one_lifetime": 0.653}, "[010]": {"in_quanta_of_2e2_over_h_per_nm_of_width": 28.3, "per_area_of_the_cross_section_per_fOhm_m2": 0.756, "the_bulk's_per_fOhm_m2": 0.954, "over_the_bulk's": 0.792, "quanta_with_the_chemical_potential_shifted_by_eV": {"-0.2": 28.2, "-0.1": 28.9, "+0.1": 27.5, "+0.2": 28.5}, "conductivity_over_the_bulk's_if_all_states_had_one_lifetime": 0.662}}, "density_of_states_at_the_chemical_potential_per_eV_and_atom_of_the_conductor": 0.357, "the_bulk's_density_of_states": 0.327, "work_function_eV": 4.5, "excess_energy_eV_per_atom": 0.081, "excess_energy_per_nominal_surface_J_m2": 1.3}, "RPBE": {"lengths_scaled_by": 1.0202, "ballistic_conductance_along": {"[001]": {"in_quanta_of_2e2_over_h_per_nm_of_width": 34.3, "per_area_of_the_cross_section_per_fOhm_m2": 0.9, "the_bulk's_per_fOhm_m2": 1.13, "over_the_bulk's": 0.797, "quanta_with_the_chemical_potential_shifted_by_eV": {"-0.2": 34.7, "-0.1": 35.5, "+0.1": 33.2, "+0.2": 32.5}, "conductivity_over_the_bulk's_if_all_states_had_one_lifetime": 0.649}, "[010]": {"in_quanta_of_2e2_over_h_per_nm_of_width": 28.0, "per_area_of_the_cross_section_per_fOhm_m2": 0.733, "the_bulk's_per_fOhm_m2": 0.943, "over_the_bulk's": 0.777, "quanta_with_the_chemical_potential_shifted_by_eV": {"-0.2": 28.4, "-0.1": 29.1, "+0.1": 27.5, "+0.2": 28.2}, "conductivity_over_the_bulk's_if_all_states_had_one_lifetime": 0.642}}, "density_of_states_at_the_chemical_potential_per_eV_and_atom_of_the_conductor": 0.36, "the_bulk's_density_of_states": 0.335, "work_function_eV": 4.39, "excess_energy_eV_per_atom": 0.069, "excess_energy_per_nominal_surface_J_m2": 1.07}}, "agreement_on_the_conductance_per_area": {"[001]": {"range_across_methods_as_percent_of_their_mean": 5, "it_is": "below the bulk's in every method"}, "[010]": {"range_across_methods_as_percent_of_their_mean": 3, "it_is": "below the bulk's in every method"}}, "inside_the_film": {"about": "In r²SCAN. The shares of the conductance along [001] weigh each state by its projections on the atoms' spheres, which favour d orbitals.", "layers": 29, "spacings_of_the_top_layers_in_the_bulk_and_here_A": [[1.089, 0.852], [0.954, 1.196], [0.954, 0.814]], "percent_of_the_conductance_by_layer_from_the_top": [["Al2", 2.2], ["Al2", 2.4], ["Cu2", 5.7], ["Al2", 2.1], ["Al2", 2.4], ["Cu2", 5.9], ["Al2", 2.4], ["Al2", 2.3], ["Cu2", 6.0], ["Al2", 2.4], ["Al2", 2.4], ["Cu2", 5.9], ["Al2", 2.4], ["Al2", 2.5], ["Cu2", 6.0], ["Al2", 2.5], ["Al2", 2.4], ["Cu2", 5.9], ["Al2", 2.4], ["Al2", 2.4], ["Cu2", 6.0], ["Al2", 2.3], ["Al2", 2.4], ["Cu2", 5.9], ["Al2", 2.4], ["Al2", 2.1], ["Cu2", 5.7], ["Al2", 2.4], ["Al2", 2.2]], "surface_states": {"about": "States with over three quarters of their weight within 5 Å of the outermost atoms. We haven't tested which of them are topological.", "percent_of_the_conductance": 1, "percent_of_the_atoms_that_lie_there": 41}}, "structure_in_r²SCAN": {"repeat_A": [[4.7938, 0.0, 0.0], [0.0, 5.995, 0.0]], "currents'_directions": {"[001]": [1.0, 0.0, 0.0], "[010]": [0.0, -1.0, 0.0]}, "atoms_A": [["Al", 4.794, 0.902, 7.6], ["Al", 2.397, 5.093, 7.6], ["Al", 2.397, 2.042, 8.452], ["Al", 4.794, 3.953, 8.452], ["Cu", 3.595, 5.995, 9.648], ["Cu", 5.992, 5.995, 9.648], ["Al", 2.397, 3.926, 10.462], ["Al", 4.794, 2.069, 10.462], ["Al", 4.794, 5.031, 11.637], ["Al", 2.397, 0.964, 11.637], ["Cu", 5.992, 2.998, 12.536], ["Cu", 3.595, 2.998, 12.536], ["Al", 4.794, 0.966, 13.521], ["Al", 2.397, 5.029, 13.521], ["Al", 2.397, 2.047, 14.594], ["Al", 4.794, 3.948, 14.594], ["Cu", 3.595, 5.995, 15.556], ["Cu", 5.992, 5.995, 15.556], ["Al", 2.397, 3.95, 16.506], ["Al", 4.794, 2.045, 16.506], ["Al", 4.794, 5.038, 17.597], ["Al", 2.397, 0.957, 17.597], ["Cu", 5.992, 2.998, 18.549], ["Cu", 3.595, 2.998, 18.549], ["Al", 4.794, 0.954, 19.504], ["Al", 2.397, 5.041, 19.504], ["Al", 2.397, 2.043, 20.593], ["Al", 4.794, 3.952, 20.593], ["Cu", 3.595, 5.995, 21.55], ["Cu", 5.992, 5.995, 21.55], ["Al", 2.397, 3.952, 22.507], ["Al", 4.794, 2.043, 22.507], ["Al", 4.794, 5.041, 23.596], ["Al", 2.397, 0.954, 23.596], ["Cu", 5.992, 2.998, 24.551], ["Cu", 3.595, 2.998, 24.551], ["Al", 4.794, 0.957, 25.503], ["Al", 2.397, 5.038, 25.503], ["Al", 2.397, 2.045, 26.594], ["Al", 4.794, 3.95, 26.594], ["Cu", 3.595, 5.995, 27.544], ["Cu", 5.992, 5.995, 27.544], ["Al", 2.397, 3.948, 28.506], ["Al", 4.794, 2.047, 28.506], ["Al", 4.794, 5.029, 29.579], ["Al", 2.397, 0.966, 29.579], ["Cu", 5.992, 2.998, 30.564], ["Cu", 3.595, 2.998, 30.564], ["Al", 4.794, 0.964, 31.463], ["Al", 2.397, 5.031, 31.463], ["Al", 2.397, 2.069, 32.638], ["Al", 4.794, 3.926, 32.638], ["Cu", 3.595, 5.995, 33.452], ["Cu", 5.992, 5.995, 33.452], ["Al", 2.397, 3.953, 34.648], ["Al", 4.794, 2.042, 34.648], ["Al", 4.794, 5.093, 35.5], ["Al", 2.397, 0.902, 35.5]]}, "run_times": ["r²SCAN relaxation of a bulk crystal, in VASP, 4 runs (1 to 6 atoms): 12 to 274 s each on 16 vCPUs (AMD EPYC).", "r²SCAN bands of a bulk crystal, in VASP (6 atoms): 454 s on 32 vCPUs (AMD EPYC).", "PBEsol relaxation of a bulk crystal, in VASP, 4 runs (1 to 6 atoms): 6 to 126 s each on 16 vCPUs (AMD EPYC).", "PBEsol bands of a bulk crystal, in VASP (6 atoms): 163 s on 32 vCPUs (AMD EPYC).", "RPBE relaxation of a bulk crystal, in VASP, 4 runs (1 to 6 atoms): 6 to 134 s each on 16 vCPUs (AMD EPYC).", "RPBE bands of a bulk crystal, in VASP (6 atoms): 176 s on 32 vCPUs (Intel Xeon).", "PBEsol relaxation of a film, in VASP, 2 runs (58 atoms): 2,032 to 6,413 s each on 32 vCPUs (AMD EPYC).", "r²SCAN relaxation of a film, in VASP (58 atoms): 3,224 s on 32 vCPUs (AMD EPYC).", "r²SCAN single point of a film, in VASP, 2 runs (58 atoms): 8,752 to 11,470 s each on 32 vCPUs (AMD EPYC, Intel Xeon).", "r²SCAN bands of a film, in VASP (58 atoms): 9,469 s on 32 vCPUs (AMD EPYC).", "r²SCAN single point of a bulk crystal, in VASP, 2 runs (1 to 6 atoms): 20 to 670 s each on 16 vCPUs (AMD EPYC, Intel Xeon).", "PBEsol bands of a film, in VASP (58 atoms): 5,309 s on 32 vCPUs (Intel Xeon).", "PBEsol single point of a bulk crystal, in VASP, 2 runs (1 to 6 atoms): 5 to 186 s each on 16 vCPUs (AMD EPYC, Intel Xeon).", "RPBE bands of a film, in VASP (58 atoms): 6,399 s on 32 vCPUs (Intel Xeon).", "RPBE single point of a bulk crystal, in VASP, 2 runs (1 to 6 atoms): 37 to 221 s each on 16 vCPUs (AMD EPYC)."]}